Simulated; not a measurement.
{"step": "CH2CHCH* → C2H2* + CH2*", "face": "MnP-type RhSi(011)", "about": "Part of a network of reactions for the thermal atomic layer deposition of RhSi on itself. The slab was cut from the crystal at rev-vdW-DF2's lattice (a = 5.570, b = 3.107, c = 6.393 Å), and is 7.0 Å thick, with its lowest 50% of atoms held and Si outermost. In rev-vdW-DF2 it had the lowest surface energy of 38 endings of 9 low-index faces that aren't polar, each in its smallest cell, at chemical potentials midway between those of the film's equilibria with its two neighbouring solids. In rev-vdW-DF2's tests of this slab with Cl, CO and an adatom, a finer k-mesh than the energies' moved an energy of adsorption by up to 0.02 eV (1.2%), and more held layers by 0.05 eV (3.8%), where the percentages are of those energies' mean size. The film is taken to be this form of the crystal, though it may grow in another, or be amorphous.", "method": "Plane-wave PAW DFT in our DFT code. rev-vdW-DF2 made the structures and vibrations, from starts that learned potentials proposed, and r²SCAN+rVV10, optB88-vdW and RPBE are single points on those structures. optB88-vdW is close kin to rev-vdW-DF2, so their agreement shows little, and RPBE has no dispersion, so it binds large fragments too weakly. A star marks what is adsorbed. Each fragment is alone in its cell on a clean face, where a film that grows is crowded and rough. Energies are electronic, with no zero-point energy unless they say so. The slab is Rh48Si48, with its lowest 48 atoms held, in a cell of 1.58 nm² by 22.5 Å, with a dipole correction. Its k-mesh is 2×2 shifted for structures and 2×2 shifted for energies, which are extrapolated from a Gaussian smearing of 0.2 eV. Each energy had a search for lower electronic states. rev-vdW-DF2's also tested for a magnet, and the other methods have spin only where it found one. Wavenumbers are with the slab held still, so by the reduced mass the stretch of a bond to one of its atoms is too low, by up to about half where that atom is much the lighter. Reactants and products are each at their lowest found, and apart, from runs that aren't among those timed here. Atoms count as bonded within 1.22 times the sum of their covalent radii plus 0.1 Å, and hollows of different stacking aren't told apart.", "search": "The learned potential PET-MAD began 18 scans and 40 guesses with the bonds half made, and refined the lowest, which it also tried at 24 other places. Another learned potential climbed from 32 copies of the lowest tops. DFT tried 3 of the lowest paths, and a lower one may exist. Moves between sites and conformers are taken to be faster than the step. One calculator jumped between all these structures, which is the likely cause of any warning on its trajectory's energy.", "known_errors": ["Against 15 barriers of small molecules on Ru, Rh, Ir and NiAl, derived from measurements (three are those of functionals that match molecular beams, one of them RPBE), the mean absolute error was 0.41 eV (46% of the mean size) in rev-vdW-DF2, 0.50 (55%) in r²SCAN+rVV10, 0.35 (39%) in optB88-vdW and 0.16 (18%) in RPBE. On average rev-vdW-DF2 put the 7 from the gas 0.56 eV (77%) too low, the 5 splittings on the surface 0.29 eV (31%) too low and the 3 recombinations 0.28 eV (22%) too high. In rev-vdW-DF2, 29 differences between them of over 0.2 eV (0.87 on average) were 58% off, and 86% had the right sign. So rev-vdW-DF2 missed our pass mark (0.2 eV and 25%, with differences under 50% off and 85% right in sign). RPBE met it. Trends between faces are barely tested. No measured case had a halogen, a precursor or a large ligand, or was on Mo or a silicide.", "A random 162 steps were searched again on PET-MAD alone, about three times as hard and from another seed. In rev-vdW-DF2 its top was over 0.1 eV lower (about 14% of a typical barrier) in 24, and that much higher in 11. Only 10 of the lower ones were converged saddles that lead to the products, and those were at most 0.5 eV lower.", "As a test of the program alone, VASP made r²SCAN+rVV10 single points on the same structures for 1099 steps of smaller fragments without spin. Its barriers differed from our DFT code's by a mean 0.004 eV (0.6% of their mean size), and by at most 0.03."], "outcome": "The top is a saddle that was converged on DFT's forces, with a negative curvature along its mode. DFT relaxations from its two sides gave the structures before and after it. Those could stop at 0.05 eV/Å, so either may be a shelf and no true minimum.", "top_above_the_reactants_eV": {"rev-vdW-DF2": 1.68, "r²SCAN+rVV10": 1.77, "optB88-vdW": 1.75, "RPBE": 1.86, "range": "0.18 eV, 10% of their mean size (0.09 eV without RPBE)"}, "reaction_energy_eV": {"rev-vdW-DF2": 0.66, "r²SCAN+rVV10": 0.65, "optB88-vdW": 0.67, "RPBE": 0.73, "range": "0.08 eV, 12% of their mean size (0.02 eV without RPBE)", "signs": "agree"}, "rates": {"about": "By transition-state theory, at kT/h over the highest in free energy of the top and the two sides, with no tunnelling, diffusion or count of equivalent paths. Where two fragments meet, a constant is per site, and is to be multiplied by both coverages. The adsorbate's atoms vibrate harmonically on a rigid slab, with imaginary modes and those under 50 cm⁻¹ raised to that, which understates the entropy of what is loosely bound.", "°C": [200, 300, 400], "forward": {"rev-vdW-DF2_zero_point_change_to_the_top_eV": -0.11, "rev-vdW-DF2_prefactor_over_the_top_at_300_°C_per_s": "4.9e+12", "log10_rate_constant_per_s": {"rev-vdW-DF2": [-4.1, -1.1, 1.0], "r²SCAN+rVV10": [-5.0, -1.9, 0.3], "optB88-vdW": [-4.8, -1.7, 0.5], "RPBE": [-6.0, -2.6, -0.3], "range": [1.9, 1.5, 1.3], "range_without_RPBE": [0.9, 0.8, 0.7]}}, "backward": {"rev-vdW-DF2_zero_point_change_to_the_top_eV": -0.04, "rev-vdW-DF2_prefactor_over_the_top_at_300_°C_per_s": "6.8e+12", "log10_rate_constant_per_s": {"rev-vdW-DF2": [2.4, 4.2, 5.5], "r²SCAN+rVV10": [1.3, 3.4, 4.8], "optB88-vdW": [1.7, 3.7, 5.1], "RPBE": [1.3, 3.3, 4.8], "range": [1.1, 0.9, 0.7], "range_without_RPBE": [1.1, 0.8, 0.7]}}}, "in_rev-vdW-DF2": {"apart": {"CH2CHCH*": "C to 1 Rh and 1 Si; C to 1 Si", "CH2*": "C to 1 Rh and 1 Si", "C2H2*": "C to 1 Rh and 1 Si (×2)"}, "along_the_path": {"before": {"eV_against_the_top_on_the_structures_mesh": -1.02, "parting_C3–C5_Å": 1.53, "bonded": "C to 1 Rh and 1 Si; C to 1 Si; C to 1 Rh"}, "top": {"eV_against_the_top_on_the_structures_mesh": 0.0, "parting_C3–C5_Å": 2.23, "bonded": "C to 1 Rh and 1 Si (×3)"}, "after": {"eV_against_the_top_on_the_structures_mesh": -0.62, "parting_C3–C5_Å": 2.94, "bonded": "C to 1 Rh and 1 Si (×3)"}}, "at_the_top": {"bonds_to_the_slab_Å": {"C1–Si(s)": [1.89], "C1–Rh(s)": [2.21], "C3–Si(s)": [1.93], "C3–Rh(s)": [2.49], "C5–Si(s)": [2.06], "C5–Rh(s)": [2.1]}, "own_bonds_Å": {"C1–H2": 1.1, "C1–C3": 1.42, "C3–H4": 1.1, "C5–H6": 1.1, "C5–H7": 1.09}, "bader_charge_e": -1.59, "bader_charges_e": {"C1": -0.73, "H2": 0.06, "C3": -0.58, "H4": 0.06, "C5": -0.53, "H6": 0.06, "H7": 0.07}, "work_function_eV": {"clean": 4.84, "with_it": 4.48}, "d_band_centre_of_the_bonded_atoms_when_clean_eV": -2.06, "largest_move_of_a_slab_atom_Å": 0.24, "wavenumbers_cm-1": "320i 158 271 352 397 475 499 593 654 711 773 851 882 1014 1161 1199 1334 2929 2987 3011 3070", "structure_Å": "C1 0.00 0.00 1.40; H2 0.89 -0.18 2.02; C3 -1.14 -0.79 1.68; H4 -1.17 -1.40 2.60; C5 -2.77 0.62 1.12; H6 -3.77 0.30 1.46; H7 -2.32 1.29 1.86; Rh(s) -0.10 -0.99 -0.58; Si(s) 0.08 1.40 0.13; Si(s) -2.36 -1.19 0.24; Rh(s) -2.16 1.04 -0.84"}}, "run_times": ["a search for a fragment's poses with the learned potential PET-MAD (103 atoms): 642 s on 16 vCPUs (AMD EPYC).", "a search for a step's saddles with the learned potential PET-MAD (103 atoms): 1,315 s on 16 vCPUs (AMD EPYC).", "rev-vdW-DF2 search for a saddle and its ends in our DFT code, with the learned potential PET-MAD choosing the steps, 2 runs (103 atoms): 424 to 781 s each on 16 vCPUs (AMD EPYC).", "rev-vdW-DF2 relaxation of a slab in our DFT code (96 atoms): 34 s on 16 vCPUs (AMD EPYC).", "rev-vdW-DF2 single point on a slab in our DFT code, with a search for lower electronic states, 3 runs (96 to 103 atoms): 20 to 224 s each on 16 vCPUs (AMD EPYC).", "r²SCAN+rVV10 single point on a slab in our DFT code, with a search for lower electronic states, 2 runs (96 to 103 atoms): 98 to 146 s each on 16 vCPUs (AMD EPYC).", "optB88-vdW single point on a slab in our DFT code, with a search for lower electronic states, 2 runs (96 to 103 atoms): 34 to 77 s each on 16 vCPUs (AMD EPYC, Intel Xeon).", "RPBE single point on a slab in our DFT code, with a search for lower electronic states, 2 runs (96 to 103 atoms): 19 to 27 s each on 16 vCPUs (AMD EPYC).", "searches for saddles and their ends with a learned potential, and not DFT (103 atoms): 18 s on one shared H100.", "rev-vdW-DF2 force constants of an adsorbate by finite differences in our DFT code, 2 runs (103 atoms): 486 s each on 16 vCPUs (AMD EPYC)."]}